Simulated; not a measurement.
{"formula": "Sc4PSe3", "space_group": "I4/mmm", "property": "orbital make-up of the electronic states", "method": {"name": "r²SCAN, with Löwdin's projections of the states", "program": "our DFT code", "known_error": "In our tests on 61 crystals, our DFT code and VASP agreed within 0.05 eV on a centre and 1 point on a share nine times in ten, but another choice of orbitals often changes a share by 10 to 60% of itself, and typically moves a centre by 0.1 eV, or by 0.3 for an early metal's d and 0.7 for a metal's p."}, "notes": ["Our DFT code projects the states on free atoms' orbitals, made orthogonal by Löwdin's method, and our own script averages over energy, so counts and shares are approximate.", "A shell's centre is the mean energy of the middle 80% of its filled states, over all its element's atoms, and its marks are the means around their 10% and 90% points. Its count includes its share of the bonds, so a formally empty shell has one too.", "Energies are from the Fermi level, and states are counted down to −17 eV. A shell may have gaps between its marks, so its centre is a mean and needn't be a level. Weight in a distant band can pull a mark far out, and the centre too.", "Densities of states are of both spins, and are converged to about 5%, except beside narrow peaks and in dips. Those at the Fermi level are averaged over about 0.1 eV, so beside a steep edge they take in its tail.", "The rest of the states lies in shells that aren't named, such as most elements' outer s, or in no orbital, as between the atoms. Most metals' empty p shells aren't projected on, so their neighbours' counts and shares take in part of that weight.", "The d shell of Sc is wide enough to take in part of the neighbours' states, so its weight in the filled states and at the Fermi level can be too high.", "These states are calculated without spin–orbit coupling, which would split Se 4p."], "values": {"filled_shells": {"Sc 3d": {"electrons_per_atom": 1.9, "centre_eV": -3.35, "lower_mark_eV": null, "upper_mark_eV": -0.3}, "P 3p": {"electrons_per_atom": 4.1, "centre_eV": -3.65, "lower_mark_eV": -5.6, "upper_mark_eV": -2.9}, "Se 4p": {"electrons_per_atom": 4.8, "centre_eV": -5.17, "lower_mark_eV": -6.5, "upper_mark_eV": -3.8}}, "states_at_the_fermi_level_per_eV_per_atom": 0.41, "mean_states_per_eV_per_atom_in_ranges_from_the_fermi_level": {"−1.5 to 0 eV": 0.25, "−0.3 to 0 eV": 0.42, "0 to 0.3 eV": 0.44, "0 to 1.5 eV": 1.02}, "shares_at_the_fermi_level_percent": {"Sc 3d": 87, "Se 4p": 4, "P 3p": 2, "the rest": 7}, "states_at_the_fermi_level_per_eV_per_atom_of_its_element": {"Sc 3d": 0.71, "P 3p": 0.05, "Se 4p": 0.048}}, "structure": {"cell": {"a": 5.412, "c": 10.917}, "sites": [["Sc", "4c", 0, 0.5, 0], ["Sc", "4e", 0, 0, 0.2321], ["P", "2a", 0, 0, 0], ["Se", "2b", 0, 0, 0.5], ["Se", "4d", 0, 0.5, 0.25]], "relaxed_in": "r²SCAN", "starting_structure": "a calculated one from the Alexandria database"}, "ground_state": {"method": "r²SCAN", "program": "our DFT code", "energy_above_hull_meV_per_atom": 23, "magnetic_order": "none"}, "notes_on_the_results": {"notes": ["Part of Sc 3d lies far down, among the s bands, which pull its lower mark down to −8.8 eV, so that isn't given as a value.", "Within 1.5 eV of the Fermi level the density of states, per eV and atom and averaged over about 0.1 eV, is highest (1.98) at the upper end of that range. Within 1.5 eV of the Fermi level it is lowest (0.057) at the lower end of that range.", "The remaining notes are on the crystal's structure and ground state.", "Another structure of this formula, one from OQMD in space group Cmmm, lies 16 meV per atom below the crystal."]}, "run_times": {"this_property": ["Our DFT code, r²SCAN single point with density of states (8 atoms, 8×8×8 k-mesh, 14×14×14 k-mesh for the density of states): 18 s on 16 vCPUs (Intel Xeon)."]}}